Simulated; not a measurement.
{"material": "amorphous Ti₀.₉Y₀.₁O₁.₉₅ on GaN", "family": "amorphous insulators on GaN and silicon carbide", "design": {"channel": "GaN", "host": "Ti", "guest": "Y", "share": 0.1, "nitrogen": 0}, "what": "one periodic stack of amorphous Ti₀.₉Y₀.₁O₁.₉₅ and GaN(0001), with two interfaces", "formula": "Ga120Ti33Y4H18N120O81", "method": "Quenched from the melt with the learned potential PET-MAD, and partly relaxed in r²SCAN with the channel's inner planes held. The barriers use this stack's line-up, HSE06 edges for the channel, and dielectric-dependent PBE0 edges for the vibrating glass. The channel is two mirrored halves, whose backs are capped with hydrogen and face each other across a gap.", "check_against_measurements": {"summary": "Barriers for holes were compared with 18 photoemission values from three groups, mostly of simple oxides on GaN. A change of insulator within one group's values was 0.63 eV off, against 1.03 eV for predicting no change, but among the metal oxides alone it was hardly better than predicting no change. Barriers for electrons failed the same check (1.6 eV off, no better than no change), and oxynitrides, the interface's own dipole and the other properties are unchecked.", "properties": {"barrier for holes": {"bar": "missed, with an error in a change of 0.63 eV, where 0.5 was allowed and predicting no change gives 1.03", "least_change_taken_as_resolved": "0.65 eV"}}, "failed": {"barrier for electrons": "an error in a change of 1.63 eV, against a bar of 0.50 and 1.60 for predicting no change"}}, "known_limit": "Against 12 measured cases on GaN and SiC, ten of this method's conduction edges were within about 0.8 eV, as often high as low. MgO's was about 3 eV too low, and that of an oxide of Al and Ti 1.5 eV too high. So a change in the barrier for electrons between insulators was no better than predicting none.", "caveats": ["By our own rule, a cell is partly crystallised if its cations' strongest Bragg peak is over half a perfect crystal's. Glassy ones have 0.15 to 0.4 of it, and some lie between.", "The hybrid's gaps of these glasses can miss those of real films by about 2 eV either way. Silica's is 9.9 eV against a measured 8.9 (Afanas'ev and Stesmans, 2000), and MgO's barriers on GaN are 2.3 eV for holes and 0.1 for electrons, against a measured 1.2 and 2.8 (Supardan and colleagues, 2019)."], "against_photoemission": "This very pair wasn't compared. In the check's TiO₂ on GaN, the insulator's conduction edge over the channel's valence edge is 0.53 eV above one group's measured value, and the barrier for holes is 0.34 eV above one group's measured value. This design may miss by another amount.", "quench_ps": 13.8, "partly_crystallised": false, "strongest_bragg_peak_of_the_cations": 0.27, "barriers_ev": {"electrons": 0.568, "holes": 0.937}, "r2scan_gap_at_one_k_point_ev": 1.627, "largest_force_left_ev_angstrom": 0.31, "structure_from_learned_potential": {"lattice_angstrom": [[9.567, 5.524, 0.0], [-9.567, 5.524, 0.0], [0.0, 0.0, 46.714]], "sites_fractional": [["Ga", 0.9898, 0.4893, 0.6038], ["Ga", 0.165, 0.8342, 0.5992], ["Ga", 0.0001, 0.0111, 0.6018], ["Ga", 0.1665, 0.3382, 0.5995], ["Ga", 0.3347, 0.6683, 0.6012], ["Ga", 0.3334, 0.1697, 0.5975], ["Ga", 0.5031, 0.5015, 0.5975], ["Ga", 0.6691, 0.8344, 0.6012], ["Ga", 0.4991, 0.0011, 0.6024], ["Ga", 0.662, 0.3294, 0.6004], ["Ga", 0.8405, 0.6726, 0.6003], ["Ga", 0.8261, 0.1666, 0.6023], ["N", 0.163, 0.6638, 0.588], ["N", 0.3324, 0.0005, 0.5862], ["N", 0.1675, 0.1716, 0.5865], ["N", 0.3361, 0.5029, 0.5867], ["N", 0.5012, 0.8351, 0.5884], ["N", 0.5005, 0.3339, 0.5853], ["N", 0.6716, 0.6692, 0.5862], ["N", 0.8316, 0.0022, 0.5873], ["N", 0.6609, 0.1645, 0.5863], ["N", 0.8312, 0.5, 0.5885], ["N", 0.0007, 0.8422, 0.5872], ["N", 0.9997, 0.3321, 0.5859], ["Ga", 0.1657, 0.6653, 0.5458], ["Ga", 0.3339, 0.9998, 0.5448], ["Ga", 0.166, 0.1671, 0.5448], ["Ga", 0.3331, 0.5002, 0.5448], ["Ga", 0.5004, 0.834, 0.5459], ["Ga", 0.5007, 0.3332, 0.5441], ["Ga", 0.668, 0.6677, 0.5448], ["Ga", 0.8332, 0.0008, 0.5456], ["Ga", 0.6661, 0.1659, 0.5452], ["Ga", 0.8337, 0.4997, 0.5458], ["Ga", 1.0, 0.8351, 0.5452], ["Ga", 0.9994, 0.3332, 0.5451], ["N", 0.0, 0.5, 0.5313], ["N", 0.1667, 0.8333, 0.5313], ["N", 0.0, 0.0, 0.5313], ["N", 0.1667, 0.3333, 0.5313], ["N", 0.3333, 0.6667, 0.5313], ["N", 0.3333, 0.1667, 0.5313], ["N", 0.5, 0.5, 0.5313], ["N", 0.6667, 0.8333, 0.5313], ["N", 0.5, 0.0, 0.5313], ["N", 0.6667, 0.3333, 0.5313], ["N", 0.8333, 0.6667, 0.5313], ["N", 0.8333, 0.1667, 0.5313], ["Ga", 0.0, 0.5, 0.4894], ["Ga", 0.1667, 0.8333, 0.4894], ["Ga", 0.0, 0.0, 0.4894], ["Ga", 0.1667, 0.3333, 0.4894], ["Ga", 0.3333, 0.6667, 0.4894], ["Ga", 0.3333, 0.1667, 0.4894], ["Ga", 0.5, 0.5, 0.4894], ["Ga", 0.6667, 0.8333, 0.4894], ["Ga", 0.5, 0.0, 0.4894], ["Ga", 0.6667, 0.3333, 0.4894], ["Ga", 0.8333, 0.6667, 0.4894], ["Ga", 0.8333, 0.1667, 0.4894], ["N", 0.1667, 0.6667, 0.4757], ["N", 0.3333, 1.0, 0.4757], ["N", 0.1667, 0.1667, 0.4757], ["N", 0.3333, 0.5, 0.4757], ["N", 0.5, 0.8333, 0.4757], ["N", 0.5, 0.3333, 0.4757], ["N", 0.6667, 0.6667, 0.4757], ["N", 0.8333, 1.0, 0.4757], ["N", 0.6667, 0.1667, 0.4757], ["N", 0.8333, 0.5, 0.4757], ["N", 0.0, 0.8333, 0.4757], ["N", 1.0, 0.3333, 0.4757], ["Ga", 0.1667, 0.6667, 0.4338], ["Ga", 0.3333, 1.0, 0.4338], ["Ga", 0.1667, 0.1667, 0.4338], ["Ga", 0.3333, 0.5, 0.4338], ["Ga", 0.5, 0.8333, 0.4338], ["Ga", 0.5, 0.3333, 0.4338], ["Ga", 0.6667, 0.6667, 0.4338], ["Ga", 0.8333, 1.0, 0.4338], ["Ga", 0.6667, 0.1667, 0.4338], ["Ga", 0.8333, 0.5, 0.4338], ["Ga", 0.0, 0.8333, 0.4338], ["Ga", 1.0, 0.3333, 0.4338], ["N", 0.0, 0.5, 0.4201], ["N", 0.1667, 0.8333, 0.4201], ["N", 0.0, 0.0, 0.4201], ["N", 0.1667, 0.3333, 0.4201], ["N", 0.3333, 0.6667, 0.4201], ["N", 0.3333, 0.1667, 0.4201], ["N", 0.5, 0.5, 0.4201], ["N", 0.6667, 0.8333, 0.4201], ["N", 0.5, 0.0, 0.4201], ["N", 0.6667, 0.3333, 0.4201], ["N", 0.8333, 0.6667, 0.4201], ["N", 0.8333, 0.1667, 0.4201], ["Ga", 0.0, 0.5, 0.3782], ["Ga", 0.1667, 0.8333, 0.3782], ["Ga", 0.0, 0.0, 0.3782], ["Ga", 0.1667, 0.3333, 0.3782], ["Ga", 0.3333, 0.6667, 0.3782], ["Ga", 0.3333, 0.1667, 0.3782], ["Ga", 0.5, 0.5, 0.3782], ["Ga", 0.6667, 0.8333, 0.3782], ["Ga", 0.5, 0.0, 0.3782], ["Ga", 0.6667, 0.3333, 0.3782], ["Ga", 0.8333, 0.6667, 0.3782], ["Ga", 0.8333, 0.1667, 0.3782], ["N", 0.1667, 0.6667, 0.3645], ["N", 0.3333, 1.0, 0.3645], ["N", 0.1667, 0.1667, 0.3645], ["N", 0.3333, 0.5, 0.3645], ["N", 0.5, 0.8333, 0.3645], ["N", 0.5, 0.3333, 0.3645], ["N", 0.6667, 0.6667, 0.3645], ["N", 0.8333, 1.0, 0.3645], ["N", 0.6667, 0.1667, 0.3645], ["N", 0.8333, 0.5, 0.3645], ["N", 0.0, 0.8333, 0.3645], ["N", 1.0, 0.3333, 0.3645], ["H", 0.3333, 1.0, 0.3427], ["H", 0.1667, 0.1667, 0.3427], ["H", 0.3333, 0.5, 0.3427], ["H", 0.5, 0.8333, 0.3427], ["H", 0.6667, 0.6667, 0.3427], ["H", 0.6667, 0.1667, 0.3427], ["H", 0.8333, 0.5, 0.3427], ["H", 0.0, 0.8333, 0.3427], ["H", 1.0, 0.3333, 0.3427], ["Ga", 0.9954, 0.4993, 0.9986], ["Ga", 0.1691, 0.8353, 0.0014], ["Ga", 0.9997, 0.0017, 0.9994], ["Ga", 0.1625, 0.3331, 0.9996], ["Ga", 0.3302, 0.6673, 0.9986], ["Ga", 0.332, 0.1685, 0.9983], ["Ga", 0.5001, 0.5033, 0.0012], ["Ga", 0.6665, 0.835, 0.0024], ["Ga", 0.4991, 0.001, 0.9983], ["Ga", 0.6644, 0.3382, 0.9989], ["Ga", 0.8341, 0.6704, 0.0024], ["Ga", 0.83, 0.1702, 0.0011], ["N", 0.1622, 0.6641, 0.0134], ["N", 0.3353, 0.0029, 0.0134], ["N", 0.1648, 0.1683, 0.0132], ["N", 0.3303, 0.501, 0.0127], ["N", 0.4974, 0.8338, 0.0136], ["N", 0.4985, 0.336, 0.014], ["N", 0.6671, 0.6686, 0.0152], ["N", 0.8345, 0.0044, 0.0139], ["N", 0.6614, 0.1691, 0.0131], ["N", 0.8326, 0.5022, 0.0139], ["N", 0.0018, 0.8363, 0.0145], ["N", 0.9976, 0.3359, 0.0142], ["Ga", 0.1657, 0.6656, 0.0552], ["Ga", 0.3344, 0.0011, 0.0551], ["Ga", 0.1669, 0.167, 0.055], ["Ga", 0.3327, 0.5002, 0.055], ["Ga", 0.499, 0.8335, 0.0553], ["Ga", 0.4999, 0.3333, 0.0553], ["Ga", 0.6667, 0.6665, 0.0564], ["Ga", 0.8344, 0.001, 0.0557], ["Ga", 0.6653, 0.1669, 0.0551], ["Ga", 0.8335, 0.4996, 0.0554], ["Ga", 0.0006, 0.8341, 0.0559], ["Ga", 0.0, 0.3341, 0.0555], ["N", 0.0, 0.5, 0.0693], ["N", 0.1667, 0.8333, 0.0693], ["N", 0.0, 0.0, 0.0693], ["N", 0.1667, 0.3333, 0.0693], ["N", 0.3333, 0.6667, 0.0693], ["N", 0.3333, 0.1667, 0.0693], ["N", 0.5, 0.5, 0.0693], ["N", 0.6667, 0.8333, 0.0693], ["N", 0.5, 0.0, 0.0693], ["N", 0.6667, 0.3333, 0.0693], ["N", 0.8333, 0.6667, 0.0693], ["N", 0.8333, 0.1667, 0.0693], ["Ga", 0.0, 0.5, 0.1112], ["Ga", 0.1667, 0.8333, 0.1112], ["Ga", 0.0, 0.0, 0.1112], ["Ga", 0.1667, 0.3333, 0.1112], ["Ga", 0.3333, 0.6667, 0.1112], ["Ga", 0.3333, 0.1667, 0.1112], ["Ga", 0.5, 0.5, 0.1112], ["Ga", 0.6667, 0.8333, 0.1112], ["Ga", 0.5, 0.0, 0.1112], ["Ga", 0.6667, 0.3333, 0.1112], ["Ga", 0.8333, 0.6667, 0.1112], ["Ga", 0.8333, 0.1667, 0.1112], ["N", 0.1667, 0.6667, 0.1249], ["N", 0.3333, 1.0, 0.1249], ["N", 0.1667, 0.1667, 0.1249], ["N", 0.3333, 0.5, 0.1249], ["N", 0.5, 0.8333, 0.1249], ["N", 0.5, 0.3333, 0.1249], ["N", 0.6667, 0.6667, 0.1249], ["N", 0.8333, 1.0, 0.1249], ["N", 0.6667, 0.1667, 0.1249], ["N", 0.8333, 0.5, 0.1249], ["N", 0.0, 0.8333, 0.1249], ["N", 1.0, 0.3333, 0.1249], ["Ga", 0.1667, 0.6667, 0.1668], ["Ga", 0.3333, 1.0, 0.1668], ["Ga", 0.1667, 0.1667, 0.1668], ["Ga", 0.3333, 0.5, 0.1668], ["Ga", 0.5, 0.8333, 0.1668], ["Ga", 0.5, 0.3333, 0.1668], ["Ga", 0.6667, 0.6667, 0.1668], ["Ga", 0.8333, 1.0, 0.1668], ["Ga", 0.6667, 0.1667, 0.1668], ["Ga", 0.8333, 0.5, 0.1668], ["Ga", 0.0, 0.8333, 0.1668], ["Ga", 1.0, 0.3333, 0.1668], ["N", 0.0, 0.5, 0.1805], ["N", 0.1667, 0.8333, 0.1805], ["N", 0.0, 0.0, 0.1805], ["N", 0.1667, 0.3333, 0.1805], ["N", 0.3333, 0.6667, 0.1805], ["N", 0.3333, 0.1667, 0.1805], ["N", 0.5, 0.5, 0.1805], ["N", 0.6667, 0.8333, 0.1805], ["N", 0.5, 0.0, 0.1805], ["N", 0.6667, 0.3333, 0.1805], ["N", 0.8333, 0.6667, 0.1805], ["N", 0.8333, 0.1667, 0.1805], ["Ga", 0.0, 0.5, 0.2224], ["Ga", 0.1667, 0.8333, 0.2224], ["Ga", 0.0, 0.0, 0.2224], ["Ga", 0.1667, 0.3333, 0.2224], ["Ga", 0.3333, 0.6667, 0.2224], ["Ga", 0.3333, 0.1667, 0.2224], ["Ga", 0.5, 0.5, 0.2224], ["Ga", 0.6667, 0.8333, 0.2224], ["Ga", 0.5, 0.0, 0.2224], ["Ga", 0.6667, 0.3333, 0.2224], ["Ga", 0.8333, 0.6667, 0.2224], ["Ga", 0.8333, 0.1667, 0.2224], ["N", 0.1667, 0.6667, 0.2361], ["N", 0.3333, 1.0, 0.2361], ["N", 0.1667, 0.1667, 0.2361], ["N", 0.3333, 0.5, 0.2361], ["N", 0.5, 0.8333, 0.2361], ["N", 0.5, 0.3333, 0.2361], ["N", 0.6667, 0.6667, 0.2361], ["N", 0.8333, 1.0, 0.2361], ["N", 0.6667, 0.1667, 0.2361], ["N", 0.8333, 0.5, 0.2361], ["N", 0.0, 0.8333, 0.2361], ["N", 1.0, 0.3333, 0.2361], ["H", 0.3333, 1.0, 0.2579], ["H", 0.1667, 0.1667, 0.2579], ["H", 0.3333, 0.5, 0.2579], ["H", 0.5, 0.8333, 0.2579], ["H", 0.6667, 0.6667, 0.2579], ["H", 0.6667, 0.1667, 0.2579], ["H", 0.8333, 0.5, 0.2579], ["H", 0.0, 0.8333, 0.2579], ["H", 1.0, 0.3333, 0.2579], ["O", 0.1258, 0.3331, 0.9608], ["Ti", 0.5168, 0.4774, 0.8249], ["O", 0.2366, 0.6147, 0.7505], ["O", 0.397, 0.447, 0.7457], ["O", 0.0516, 0.5839, 0.6433], ["O", 0.3465, 0.3408, 0.8369], ["O", 0.838, 0.9481, 0.7083], ["O", 0.4891, 0.824, 0.9128], ["O", 0.7857, 0.8555, 0.7644], ["O", 0.0781, 0.9411, 0.9099], ["O", 0.8986, 0.4334, 0.7358], ["O", 0.1324, 0.6382, 0.8689], ["Ti", 0.4927, 0.3334, 0.7537], ["Ti", 0.677, 0.6733, 0.9425], ["O", 0.8254, 0.3838, 0.7926], ["O", 0.6714, 0.4673, 0.6776], ["O", 0.1953, 0.6896, 0.6875], ["O", 0.7088, 0.7949, 0.9103], ["Ti", 0.5042, 0.3379, 0.6627], ["Ti", 0.7641, 0.7589, 0.7972], ["O", 0.7079, 0.0597, 0.6375], ["Ti", 0.7547, 0.2263, 0.7702], ["O", 0.0988, 0.4072, 0.6894], ["Ti", 0.0092, 0.9702, 0.8418], ["O", 0.6703, 0.3786, 0.9605], ["O", 0.6102, 0.0673, 0.6932], ["Ti", 0.5579, 0.7385, 0.8861], ["Ti", 0.9452, 0.3182, 0.7146], ["Ti", 0.7436, 0.2237, 0.6573], ["O", 0.0637, 0.0273, 0.7422], ["Y", 0.7652, 0.0821, 0.8412], ["O", 0.1589, 0.1743, 0.6906], ["Ti", 0.1536, 0.3042, 0.8289], ["O", 0.2157, 0.4336, 0.8621], ["O", 0.4286, 0.9779, 0.6403], ["O", 0.8335, 0.8967, 0.8247], ["O", 0.6053, 0.2189, 0.7472], ["O", 0.3557, 0.1617, 0.7363], ["O", 0.1757, 0.8424, 0.9614], ["Ti", 0.3116, 0.7275, 0.7203], ["O", 0.8436, 0.6893, 0.9614], ["O", 0.106, 0.1233, 0.8191], ["O", 0.2636, 0.8532, 0.9069], ["O", 0.4375, 0.5391, 0.9065], ["Ti", 0.0572, 0.2141, 0.6652], ["O", 0.7643, 0.3623, 0.9082], ["O", 0.0041, 0.9765, 0.9604], ["O", 0.8061, 0.3469, 0.6898], ["O", 0.9749, 0.6736, 0.9163], ["O", 0.8604, 0.6651, 0.8034], ["Ti", 0.0674, 0.1032, 0.9072], ["Ti", 0.0517, 0.4488, 0.8692], ["O", 0.6831, 0.8316, 0.9634], ["Ti", 0.9801, 0.3125, 0.9416], ["O", 0.1766, 0.9244, 0.6896], ["O", 0.8738, 0.325, 0.6314], ["Ti", 0.0624, 0.7329, 0.6694], ["Ti", 0.4994, 0.0927, 0.7173], ["O", 0.4207, 0.4194, 0.6876], ["O", 0.3362, 0.6487, 0.6407], ["O", 0.9282, 0.6549, 0.6972], ["Y", 0.4749, 0.3482, 0.9333], ["Ti", 0.3136, 0.0229, 0.6565], ["O", 0.8345, 0.1574, 0.7424], ["Ti", 0.106, 0.7705, 0.8869], ["Ti", 0.7975, 0.4858, 0.7111], ["O", 0.0717, 0.858, 0.8549], ["Ti", 0.1916, 0.0698, 0.7151], ["Ti", 0.1781, 0.5407, 0.6595], ["O", 0.0016, 0.0781, 0.6389], ["Ti", 0.6735, 0.3398, 0.8729], ["Ti", 0.369, 0.4134, 0.8788], ["O", 0.5233, 0.5358, 0.9618], ["O", 0.8642, 0.6862, 0.6413], ["O", 0.8845, 0.1734, 0.6811], ["O", 0.6623, 0.6949, 0.691], ["O", 0.3889, 0.9131, 0.7287], ["O", 0.6905, 0.5471, 0.9195], ["O", 0.4996, 0.3549, 0.7894], ["O", 0.089, 0.3242, 0.7402], ["O", 0.6186, 0.2778, 0.6397], ["Ti", 0.3597, 0.8313, 0.9376], ["O", 0.9553, 0.4666, 0.9588], ["O", 0.5051, 0.3329, 0.8847], ["Y", 0.6887, 0.9256, 0.6766], ["O", 0.156, 0.3686, 0.6392], ["O", 0.9804, 0.2842, 0.8407], ["O", 0.8163, 0.1781, 0.9618], ["O", 0.6768, 0.7893, 0.6396], ["O", 0.2396, 0.2538, 0.9022], ["O", 0.0263, 0.3991, 0.9052], ["Y", 0.6989, 0.9856, 0.9338], ["Ti", 0.6935, 0.6414, 0.6563], ["O", 0.7099, 0.1002, 0.7964], ["O", 0.5224, 0.5836, 0.8564], ["O", 0.1515, 0.865, 0.6386], ["O", 0.5397, 0.4902, 0.6363], ["O", 0.5831, 0.6292, 0.8], ["O", 0.9288, 0.134, 0.9204], ["O", 0.3364, 0.1816, 0.6379], ["O", 0.3446, 0.1895, 0.9606], ["O", 0.1989, 0.4069, 0.7964], ["O", 0.5027, 0.9807, 0.9581], ["Ti", 0.2333, 0.4491, 0.759], ["O", 0.6548, 0.4352, 0.8363], ["Ti", 0.8191, 0.4953, 0.935], ["Ti", 0.8872, 0.0083, 0.7422], ["Ti", 0.0297, 0.8414, 0.9436], ["O", 0.3112, 0.6844, 0.96], ["O", 0.436, 0.1616, 0.6854], ["O", 0.44, 0.6817, 0.7101], ["O", 0.8798, 0.4594, 0.8541], ["Ti", 0.8275, 0.4986, 0.8199], ["O", 0.9857, 0.0619, 0.8712], ["Ti", 0.5112, 0.5523, 0.7123], ["O", 0.6398, 0.4835, 0.7315], ["O", 0.658, 0.183, 0.8613], ["O", 0.6279, 0.8811, 0.8625]]}, "structure_after_r2scan": {"lattice_angstrom": [[9.567, 5.524, 0.0], [-9.567, 5.524, 0.0], [0.0, 0.0, 46.714]], "sites_fractional": [["Ga", 0.9935, 0.4886, 0.6038], ["Ga", 0.1659, 0.8329, 0.5987], ["Ga", 0.0011, 0.0105, 0.6014], ["Ga", 0.1682, 0.3381, 0.5995], ["Ga", 0.3369, 0.6679, 0.6021], ["Ga", 0.3338, 0.1676, 0.5973], ["Ga", 0.5049, 0.4997, 0.5974], ["Ga", 0.6698, 0.8324, 0.6014], ["Ga", 0.5003, 0.9982, 0.6035], ["Ga", 0.662, 0.3251, 0.6012], ["Ga", 0.842, 0.6704, 0.6003], ["Ga", 0.8297, 0.1665, 0.602], ["N", 0.1656, 0.663, 0.5881], ["N", 0.3345, 0.9993, 0.5864], ["N", 0.1687, 0.1715, 0.5864], ["N", 0.3384, 0.5032, 0.587], ["N", 0.5023, 0.8336, 0.5885], ["N", 0.502, 0.3315, 0.5854], ["N", 0.6734, 0.6675, 0.5862], ["N", 0.8316, 0.0009, 0.5874], ["N", 0.6626, 0.1619, 0.5868], ["N", 0.8322, 0.4962, 0.5891], ["N", 0.0012, 0.841, 0.587], ["N", 0.0023, 0.3332, 0.5857], ["Ga", 0.1663, 0.6651, 0.5458], ["Ga", 0.3344, 0.9997, 0.5448], ["Ga", 0.1662, 0.1673, 0.5447], ["Ga", 0.3334, 0.5006, 0.545], ["Ga", 0.5004, 0.8339, 0.5459], ["Ga", 0.5011, 0.333, 0.5441], ["Ga", 0.6683, 0.6676, 0.5447], ["Ga", 0.833, 0.0006, 0.5456], ["Ga", 0.6659, 0.1655, 0.5454], ["Ga", 0.8336, 0.499, 0.5459], ["Ga", 0.9999, 0.835, 0.545], ["Ga", 0.9998, 0.3335, 0.5449], ["N", 0.0, 0.5, 0.5313], ["N", 0.1667, 0.8333, 0.5313], ["N", 0.0, 0.0, 0.5313], ["N", 0.1667, 0.3333, 0.5313], ["N", 0.3333, 0.6667, 0.5313], ["N", 0.3333, 0.1667, 0.5313], ["N", 0.5, 0.5, 0.5313], ["N", 0.6667, 0.8333, 0.5313], ["N", 0.5, 0.0, 0.5313], ["N", 0.6667, 0.3333, 0.5313], ["N", 0.8333, 0.6667, 0.5313], ["N", 0.8333, 0.1667, 0.5313], ["Ga", 0.0, 0.5, 0.4894], ["Ga", 0.1667, 0.8333, 0.4894], ["Ga", 0.0, 0.0, 0.4894], ["Ga", 0.1667, 0.3333, 0.4894], ["Ga", 0.3333, 0.6667, 0.4894], ["Ga", 0.3333, 0.1667, 0.4894], ["Ga", 0.5, 0.5, 0.4894], ["Ga", 0.6667, 0.8333, 0.4894], ["Ga", 0.5, 0.0, 0.4894], ["Ga", 0.6667, 0.3333, 0.4894], ["Ga", 0.8333, 0.6667, 0.4894], ["Ga", 0.8333, 0.1667, 0.4894], ["N", 0.1667, 0.6667, 0.4757], ["N", 0.3333, 1.0, 0.4757], ["N", 0.1667, 0.1667, 0.4757], ["N", 0.3333, 0.5, 0.4757], ["N", 0.5, 0.8333, 0.4757], ["N", 0.5, 0.3333, 0.4757], ["N", 0.6667, 0.6667, 0.4757], ["N", 0.8333, 1.0, 0.4757], ["N", 0.6667, 0.1667, 0.4757], ["N", 0.8333, 0.5, 0.4757], ["N", 0.0, 0.8333, 0.4757], ["N", 1.0, 0.3333, 0.4757], ["Ga", 0.1667, 0.6667, 0.4338], ["Ga", 0.3333, 1.0, 0.4338], ["Ga", 0.1667, 0.1667, 0.4338], ["Ga", 0.3333, 0.5, 0.4338], ["Ga", 0.5, 0.8333, 0.4338], ["Ga", 0.5, 0.3333, 0.4338], ["Ga", 0.6667, 0.6667, 0.4338], ["Ga", 0.8333, 1.0, 0.4338], ["Ga", 0.6667, 0.1667, 0.4338], ["Ga", 0.8333, 0.5, 0.4338], ["Ga", 0.0, 0.8333, 0.4338], ["Ga", 1.0, 0.3333, 0.4338], ["N", 0.0, 0.5, 0.4201], ["N", 0.1667, 0.8333, 0.4201], ["N", 0.0, 0.0, 0.4201], ["N", 0.1667, 0.3333, 0.4201], ["N", 0.3333, 0.6667, 0.4201], ["N", 0.3333, 0.1667, 0.4201], ["N", 0.5, 0.5, 0.4201], ["N", 0.6667, 0.8333, 0.4201], ["N", 0.5, 0.0, 0.4201], ["N", 0.6667, 0.3333, 0.4201], ["N", 0.8333, 0.6667, 0.4201], ["N", 0.8333, 0.1667, 0.4201], ["Ga", 0.0, 0.5, 0.3782], ["Ga", 0.1667, 0.8333, 0.3782], ["Ga", 0.0, 0.0, 0.3782], ["Ga", 0.1667, 0.3333, 0.3782], ["Ga", 0.3333, 0.6667, 0.3782], ["Ga", 0.3333, 0.1667, 0.3782], ["Ga", 0.5, 0.5, 0.3782], ["Ga", 0.6667, 0.8333, 0.3782], ["Ga", 0.5, 0.0, 0.3782], ["Ga", 0.6667, 0.3333, 0.3782], ["Ga", 0.8333, 0.6667, 0.3782], ["Ga", 0.8333, 0.1667, 0.3782], ["N", 0.1667, 0.6667, 0.3645], ["N", 0.3333, 1.0, 0.3645], ["N", 0.1667, 0.1667, 0.3645], ["N", 0.3333, 0.5, 0.3645], ["N", 0.5, 0.8333, 0.3645], ["N", 0.5, 0.3333, 0.3645], ["N", 0.6667, 0.6667, 0.3645], ["N", 0.8333, 1.0, 0.3645], ["N", 0.6667, 0.1667, 0.3645], ["N", 0.8333, 0.5, 0.3645], ["N", 0.0, 0.8333, 0.3645], ["N", 1.0, 0.3333, 0.3645], ["H", 0.3333, 1.0, 0.3427], ["H", 0.1667, 0.1667, 0.3427], ["H", 0.3333, 0.5, 0.3427], ["H", 0.5, 0.8333, 0.3427], ["H", 0.6667, 0.6667, 0.3427], ["H", 0.6667, 0.1667, 0.3427], ["H", 0.8333, 0.5, 0.3427], ["H", 0.0, 0.8333, 0.3427], ["H", 1.0, 0.3333, 0.3427], ["Ga", 0.995, 0.4965, 0.9985], ["Ga", 0.169, 0.8331, 0.0014], ["Ga", 0.0015, 0.0008, 0.9987], ["Ga", 0.1628, 0.3314, 0.9998], ["Ga", 0.3304, 0.6658, 0.9991], ["Ga", 0.3331, 0.1662, 0.9988], ["Ga", 0.5003, 0.5014, 0.0013], ["Ga", 0.667, 0.8324, 0.002], ["Ga", 0.4993, 0.9987, 0.9983], ["Ga", 0.6649, 0.3368, 0.9993], ["Ga", 0.8336, 0.6687, 0.0019], ["Ga", 0.8299, 0.1676, 0.0012], ["N", 0.162, 0.6619, 0.0134], ["N", 0.3355, 0.0001, 0.0135], ["N", 0.1656, 0.1667, 0.0131], ["N", 0.3307, 0.4993, 0.0128], ["N", 0.4986, 0.8323, 0.0135], ["N", 0.4991, 0.3346, 0.0141], ["N", 0.6672, 0.6668, 0.0151], ["N", 0.8353, 0.002, 0.0135], ["N", 0.662, 0.1674, 0.013], ["N", 0.8332, 0.5013, 0.0137], ["N", 0.0017, 0.8351, 0.0141], ["N", 0.9976, 0.3338, 0.0141], ["Ga", 0.1655, 0.6653, 0.0552], ["Ga", 0.3344, 0.0007, 0.0552], ["Ga", 0.1667, 0.1666, 0.055], ["Ga", 0.3327, 0.5, 0.0551], ["Ga", 0.4993, 0.8334, 0.0553], ["Ga", 0.4999, 0.3332, 0.0554], ["Ga", 0.6667, 0.6664, 0.0563], ["Ga", 0.8345, 0.0006, 0.0554], ["Ga", 0.6652, 0.1667, 0.0551], ["Ga", 0.8336, 0.4998, 0.0554], ["Ga", 0.0004, 0.8341, 0.0557], ["Ga", 1.0, 0.334, 0.0555], ["N", 0.0, 0.5, 0.0693], ["N", 0.1667, 0.8333, 0.0693], ["N", 0.0, 0.0, 0.0693], ["N", 0.1667, 0.3333, 0.0693], ["N", 0.3333, 0.6667, 0.0693], ["N", 0.3333, 0.1667, 0.0693], ["N", 0.5, 0.5, 0.0693], ["N", 0.6667, 0.8333, 0.0693], ["N", 0.5, 0.0, 0.0693], ["N", 0.6667, 0.3333, 0.0693], ["N", 0.8333, 0.6667, 0.0693], ["N", 0.8333, 0.1667, 0.0693], ["Ga", 0.0, 0.5, 0.1112], ["Ga", 0.1667, 0.8333, 0.1112], ["Ga", 0.0, 0.0, 0.1112], ["Ga", 0.1667, 0.3333, 0.1112], ["Ga", 0.3333, 0.6667, 0.1112], ["Ga", 0.3333, 0.1667, 0.1112], ["Ga", 0.5, 0.5, 0.1112], ["Ga", 0.6667, 0.8333, 0.1112], ["Ga", 0.5, 0.0, 0.1112], ["Ga", 0.6667, 0.3333, 0.1112], ["Ga", 0.8333, 0.6667, 0.1112], ["Ga", 0.8333, 0.1667, 0.1112], ["N", 0.1667, 0.6667, 0.1249], ["N", 0.3333, 1.0, 0.1249], ["N", 0.1667, 0.1667, 0.1249], ["N", 0.3333, 0.5, 0.1249], ["N", 0.5, 0.8333, 0.1249], ["N", 0.5, 0.3333, 0.1249], ["N", 0.6667, 0.6667, 0.1249], ["N", 0.8333, 1.0, 0.1249], ["N", 0.6667, 0.1667, 0.1249], ["N", 0.8333, 0.5, 0.1249], ["N", 0.0, 0.8333, 0.1249], ["N", 1.0, 0.3333, 0.1249], ["Ga", 0.1667, 0.6667, 0.1668], ["Ga", 0.3333, 1.0, 0.1668], ["Ga", 0.1667, 0.1667, 0.1668], ["Ga", 0.3333, 0.5, 0.1668], ["Ga", 0.5, 0.8333, 0.1668], ["Ga", 0.5, 0.3333, 0.1668], ["Ga", 0.6667, 0.6667, 0.1668], ["Ga", 0.8333, 1.0, 0.1668], ["Ga", 0.6667, 0.1667, 0.1668], ["Ga", 0.8333, 0.5, 0.1668], ["Ga", 0.0, 0.8333, 0.1668], ["Ga", 1.0, 0.3333, 0.1668], ["N", 0.0, 0.5, 0.1805], ["N", 0.1667, 0.8333, 0.1805], ["N", 0.0, 0.0, 0.1805], ["N", 0.1667, 0.3333, 0.1805], ["N", 0.3333, 0.6667, 0.1805], ["N", 0.3333, 0.1667, 0.1805], ["N", 0.5, 0.5, 0.1805], ["N", 0.6667, 0.8333, 0.1805], ["N", 0.5, 0.0, 0.1805], ["N", 0.6667, 0.3333, 0.1805], ["N", 0.8333, 0.6667, 0.1805], ["N", 0.8333, 0.1667, 0.1805], ["Ga", 0.0, 0.5, 0.2224], ["Ga", 0.1667, 0.8333, 0.2224], ["Ga", 0.0, 0.0, 0.2224], ["Ga", 0.1667, 0.3333, 0.2224], ["Ga", 0.3333, 0.6667, 0.2224], ["Ga", 0.3333, 0.1667, 0.2224], ["Ga", 0.5, 0.5, 0.2224], ["Ga", 0.6667, 0.8333, 0.2224], ["Ga", 0.5, 0.0, 0.2224], ["Ga", 0.6667, 0.3333, 0.2224], ["Ga", 0.8333, 0.6667, 0.2224], ["Ga", 0.8333, 0.1667, 0.2224], ["N", 0.1667, 0.6667, 0.2361], ["N", 0.3333, 1.0, 0.2361], ["N", 0.1667, 0.1667, 0.2361], ["N", 0.3333, 0.5, 0.2361], ["N", 0.5, 0.8333, 0.2361], ["N", 0.5, 0.3333, 0.2361], ["N", 0.6667, 0.6667, 0.2361], ["N", 0.8333, 1.0, 0.2361], ["N", 0.6667, 0.1667, 0.2361], ["N", 0.8333, 0.5, 0.2361], ["N", 0.0, 0.8333, 0.2361], ["N", 1.0, 0.3333, 0.2361], ["H", 0.3333, 1.0, 0.2579], ["H", 0.1667, 0.1667, 0.2579], ["H", 0.3333, 0.5, 0.2579], ["H", 0.5, 0.8333, 0.2579], ["H", 0.6667, 0.6667, 0.2579], ["H", 0.6667, 0.1667, 0.2579], ["H", 0.8333, 0.5, 0.2579], ["H", 0.0, 0.8333, 0.2579], ["H", 1.0, 0.3333, 0.2579], ["O", 0.1246, 0.3244, 0.9608], ["Ti", 0.5076, 0.4712, 0.8247], ["O", 0.2324, 0.6083, 0.751], ["O", 0.3855, 0.4415, 0.7451], ["O", 0.0482, 0.5747, 0.643], ["O", 0.341, 0.3312, 0.8381], ["O", 0.7353, 0.9172, 0.7121], ["O", 0.4891, 0.8168, 0.9134], ["O", 0.784, 0.869, 0.7689], ["O", 0.0789, 0.9312, 0.9101], ["O", 0.8866, 0.4275, 0.7364], ["O", 0.1277, 0.6244, 0.8685], ["Ti", 0.4753, 0.323, 0.7528], ["Ti", 0.6712, 0.6647, 0.9413], ["O", 0.817, 0.3874, 0.7924], ["O", 0.6677, 0.4588, 0.6771], ["O", 0.1864, 0.6884, 0.6872], ["O", 0.7078, 0.7892, 0.909], ["Ti", 0.504, 0.3276, 0.6616], ["Ti", 0.7614, 0.7637, 0.8004], ["O", 0.6892, 0.0366, 0.6399], ["Ti", 0.7445, 0.2309, 0.7693], ["O", 0.1024, 0.4142, 0.6901], ["Ti", 0.0125, 0.9672, 0.8438], ["O", 0.6719, 0.3727, 0.9606], ["O", 0.6007, 0.0649, 0.693], ["Ti", 0.5553, 0.7344, 0.8857], ["Ti", 0.9427, 0.3178, 0.7145], ["Ti", 0.7406, 0.2017, 0.6591], ["O", 0.0159, 0.0018, 0.7321], ["Y", 0.7488, 0.0753, 0.8393], ["O", 0.1585, 0.1754, 0.6877], ["Ti", 0.1455, 0.2859, 0.83], ["O", 0.2046, 0.4134, 0.864], ["O", 0.422, 0.965, 0.6415], ["O", 0.8297, 0.8966, 0.8292], ["O", 0.5891, 0.2145, 0.7465], ["O", 0.3307, 0.1514, 0.7366], ["O", 0.1728, 0.8331, 0.9615], ["Ti", 0.2978, 0.7176, 0.7202], ["O", 0.8421, 0.6845, 0.9611], ["O", 0.1031, 0.1104, 0.8181], ["O", 0.2631, 0.8427, 0.9065], ["O", 0.4429, 0.5376, 0.9071], ["Ti", 0.0528, 0.2164, 0.6642], ["O", 0.7523, 0.3481, 0.9078], ["O", 0.0112, 0.9775, 0.9594], ["O", 0.8068, 0.3442, 0.6895], ["O", 0.9746, 0.664, 0.9162], ["O", 0.8605, 0.6732, 0.8054], ["Ti", 0.0797, 0.1004, 0.9116], ["Ti", 0.0448, 0.4354, 0.8691], ["O", 0.684, 0.8246, 0.963], ["Ti", 0.979, 0.3041, 0.9418], ["O", 0.1648, 0.9187, 0.6883], ["O", 0.8738, 0.3008, 0.633], ["Ti", 0.0504, 0.7244, 0.6682], ["Ti", 0.4875, 0.0853, 0.7168], ["O", 0.4161, 0.4097, 0.6867], ["O", 0.3454, 0.66, 0.6422], ["O", 0.9198, 0.6476, 0.6969], ["Y", 0.4739, 0.3379, 0.9337], ["Ti", 0.3057, 0.0138, 0.6563], ["O", 0.8265, 0.162, 0.7427], ["Ti", 0.1051, 0.7594, 0.8869], ["Ti", 0.7885, 0.4779, 0.7107], ["O", 0.0677, 0.847, 0.8554], ["Ti", 0.1731, 0.0617, 0.7128], ["Ti", 0.1811, 0.5415, 0.6598], ["O", 0.0, 0.0823, 0.6378], ["Ti", 0.6687, 0.3345, 0.8724], ["Ti", 0.3683, 0.407, 0.88], ["O", 0.5235, 0.5267, 0.9619], ["O", 0.8664, 0.6834, 0.6415], ["O", 0.8897, 0.1734, 0.6841], ["O", 0.6505, 0.6797, 0.6904], ["O", 0.3775, 0.9039, 0.7281], ["O", 0.6924, 0.5411, 0.9193], ["O", 0.4855, 0.3496, 0.7886], ["O", 0.0831, 0.3186, 0.7407], ["O", 0.6194, 0.2674, 0.6403], ["Ti", 0.3598, 0.824, 0.9379], ["O", 0.9542, 0.4583, 0.9589], ["O", 0.5029, 0.3318, 0.8843], ["Y", 0.6005, 0.8658, 0.6752], ["O", 0.1595, 0.3752, 0.639], ["O", 0.9701, 0.2687, 0.8408], ["O", 0.8172, 0.1692, 0.9617], ["O", 0.6677, 0.7755, 0.6393], ["O", 0.251, 0.2547, 0.9068], ["O", 0.0143, 0.3903, 0.9052], ["Y", 0.6999, 0.9787, 0.9335], ["Ti", 0.692, 0.6341, 0.6562], ["O", 0.6954, 0.1021, 0.7949], ["O", 0.5133, 0.5773, 0.8565], ["O", 0.1478, 0.859, 0.6378], ["O", 0.5403, 0.4824, 0.6359], ["O", 0.5807, 0.6304, 0.8013], ["O", 0.9312, 0.126, 0.92], ["O", 0.3355, 0.1745, 0.6374], ["O", 0.3462, 0.1788, 0.9609], ["O", 0.1961, 0.396, 0.7978], ["O", 0.5029, 0.9733, 0.9583], ["Ti", 0.2248, 0.441, 0.7602], ["O", 0.6478, 0.4324, 0.8355], ["Ti", 0.8174, 0.4849, 0.9347], ["Ti", 0.8466, 0.9948, 0.7399], ["Ti", 0.0273, 0.8323, 0.9437], ["O", 0.312, 0.678, 0.9603], ["O", 0.425, 0.1549, 0.6856], ["O", 0.4239, 0.6757, 0.7057], ["O", 0.8702, 0.453, 0.8539], ["Ti", 0.8229, 0.5011, 0.8203], ["O", 0.028, 0.0783, 0.8727], ["Ti", 0.4982, 0.5401, 0.7115], ["O", 0.6245, 0.4722, 0.7305], ["O", 0.6462, 0.1763, 0.8599], ["O", 0.6207, 0.8803, 0.8628]]}, "definitions": "The barrier for holes is the channel's valence edge less the insulator's, and that for electrons is the insulator's conduction edge less the channel's. By our own rule, the glass's valence edge passes over one filled level for every 20 anions, which in oxides usually puts it 0.2 to 0.7 eV under the highest, and with nitrogen can put it further. Its conduction edge passes over up to as many empty levels that are spread over fewer than ten atoms.", "run_times": ["r²SCAN and HSE06 on the channel's crystal (4 atoms): 11 s on 16 vCPUs (Intel Xeon).", "melt, quench and vibrations of the glass with PET-MAD, 6 runs (106 atoms): 1,101 to 1,842 s each on 4 vCPUs (AMD EPYC, Intel Xeon).", "r²SCAN relaxation of the glass in the DFT code, 6 runs (106 atoms): 194 to 820 s each on 16 vCPUs (Intel Xeon).", "levels of the glass in the DFT code, once with HSE06 and twice with dielectric-dependent PBE0, 6 runs (106 atoms): 251 to 844 s each on 16 vCPUs (AMD EPYC, Intel Xeon).", "melt and quench of the insulator on the channel with PET-MAD, 10 runs (286 atoms): 1,001 to 1,907 s each on 16 vCPUs (AMD EPYC).", "r²SCAN relaxation of the stack in the DFT code, 10 runs (376 atoms): 337 to 769 s each on 16 vCPUs (AMD EPYC, Intel Xeon)."]}